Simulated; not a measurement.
{"formula": "Co3O4", "space_group": "Fd-3m", "property": "the elastic constants, and the bulk, shear and Young's moduli", "method": {"name": "small strains, starting from the crystal as relaxed in vdW-DF-cx", "program": "VASP 6.6.1", "run_in": "vdW-DF-cx", "as_run": ["VASP strained the relaxed crystal, in vdW-DF-cx."], "in_general": "The cell is strained slightly along each independent direction, its atoms are relaxed, and the elastic constants are read from the stresses, in the ground state's own method and magnetic order. The moduli are Hill's means for a dense polycrystal at 0 K. They say how a perfect crystal gives at first, and nothing of when it yields or breaks. Our DFT code, VASP or ABINIT gives the forces and stresses, and our own scripts fit the constants to them. Outside our DFT code they also relax the atoms, and they correct VASP's stress for its cutoff."}, "notes": ["VASP strained the relaxed crystal, in vdW-DF-cx."], "structure": {"origin_choice": 2, "cell": {"a": 8.013}, "sites": [["Co", "8a", 0.125, 0.125, 0.125], ["Co", "16d", 0.5, 0.5, 0.5], ["O", "32e", 0.2625, 0.2625, 0.2625]], "relaxed_in": "vdW-DF-cx", "starting_structure": "a measured one from the Crystallography Open Database"}, "values": {"bulk_modulus_in_GPa": 224, "shear_modulus_in_GPa": 80, "Young's_modulus_in_GPa": 215}, "notes_on_the_results": {"notes": ["Elastic constants in GPa (atoms relaxed under strains of about 1%): C₁₁ = 317, C₁₂ = 178, C₄₄ = 87.7.", "A polycrystal, by Hill's mean: bulk modulus 224 GPa, shear modulus 80.0 GPa, Young's modulus 215 GPa, Poisson's ratio 0.34."]}, "run_times": {"this_calculation": ["The learned potential PET-OMat, finite-difference Hessian to precondition DFT's relaxation, 3 runs (14 atoms): 10 s each on 4 vCPUs (AMD EPYC), summing to 30 s.", "VASP, vdW-DF-cx relaxation in a fixed cell for the elastic constants, 3 runs (14 atoms, 10×10×10 k-mesh, spin-polarised): from 7.8 min (2 steps) to 39 min (3 steps) on 16 vCPUs, summing to 84 min.", "Together these used 22 vCPU-hours."]}}